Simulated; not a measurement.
{"material": "In₀.₁₈₇₅Al₀.₆₈₇₅Ga₀.₁₂₅N/Al₀.₁₈₇₅Ga₀.₈₁₂₅N on GaN(0001)", "family": "junctions of wurtzite nitrides and oxides", "design": {"substrate": "GaN", "face": "0001", "first": "In0.1875Al0.6875Ga0.125N", "second": "Al0.1875Ga0.8125N"}, "junction": "In₀.₁₈₇₅Al₀.₆₈₇₅Ga₀.₁₂₅N/Al₀.₁₈₇₅Ga₀.₈₁₂₅N on GaN(0001)", "substrate": "GaN", "face": "0001", "method": "VASP. Each layer is strained to the substrate's lattice and relaxed in r²SCAN+rVV10. Its band edges are HSE06's, plus the shift that spin–orbit coupling gives the valence edge in r²SCAN. A superlattice of the two, relaxed in r²SCAN, lines them up. An alloy's conduction edge is the centre of its lowest unfolded valley.", "check_against_measurements": {"summary": "Against ten measured wurtzite junctions, all with GaN or ZnO as one side, changes in the barrier for holes were worse than predicting none. That comes from ScAlN on GaN, which missed a second-hand value (Jin et al., 2020, as quoted by Lonergan et al., 2026) by 0.79 eV. Our DFT code gives the same barrier within 0.01, and the cause is unchecked. Scandium was left out of these rules after that was seen. The other nine missed by 0.07 on average, where their measured barriers average only 0.11 and none is over 0.25, so they miss the bar too. Of four barriers for electrons, two came out at about half the measured value, and one at over twice it. Larger barriers are unchecked, and the gaps weren't scored.", "properties": {"barrier for electrons": {"bar": "missed, with only four measured junctions against the six needed, which were 0.18 eV off on barriers that average 0.33", "least_change_taken_as_resolved": "0.35 eV"}, "barrier for holes": {"bar": "missed, with an error in a change of 0.25 eV, or 0.09 without one junction with scandium, where predicting no change has 0.17 and the bar is half of that", "least_change_taken_as_resolved": "0.35 eV"}}, "failed": {"barrier for holes, counting one junction with scandium, which was then left out of the family": "an error in a change of 0.25 eV, against a bar of 0.09 and 0.17 for predicting no change"}}, "limits": "The atoms are at rest and the interfaces abrupt. Each layer is taken as coherent and uniform, whether or not it could be grown so. This method's gaps are mostly too small, by up to about 0.3 eV in cubic III–V compounds, 0.5 in cubic II–VI ones and 0.9 in ZnO, so it can close a narrow gap that is really open. On this polar face the layers' polarisation gives them fields. The barriers are the steps at the interfaces, without those. An alloy's small cell can split its top valence bands without any strain, which lifts its valence edge. The small cell also mixes the valleys, so the conduction edge can lie 0.3 eV above the cell's lowest level, and is then uncertain by about 0.1. The line-up is the mean over two cuts of the alloy's cell, of which the first is shown.", "definition": "A barrier is the step in energy that a carrier meets in passing from the first layer into the second, as the mean of the superlattice's two interfaces. For electrons it is the second layer's conduction edge less the first's, and for holes the first layer's valence edge less the second's.", "barriers_eV": {"HSE06": {"electrons": -0.022, "holes": -0.182}, "HSE06 with spin–orbit coupling": {"electrons": -0.022, "holes": -0.187}}, "alignment_as_calculated": "of type I, with both carriers in the second layer, though its smaller barrier is near enough to zero for the method's error to change the type", "fields_along_0001_in_the_superlattices_layers_MV_per_cm": [0.9, -0.5], "first_layer": {"material": "In0.1875Al0.6875Ga0.125N", "cell": "one special quasirandom structure of 32 atoms", "unstrained_a_by_Vegards_law_A": 3.194, "mean_strain_in_plane_percent": -0.38, "strain_along_growth_axis_percent": 0.44, "mean_tensile_stress_in_plane_GPa": -1.5, "mean_bond_lengths_A": {"Al–N": 1.905, "Ga–N": 1.957, "In–N": 2.097}, "band_gap_eV": {"HSE06": 3.78, "HSE06 with spin–orbit coupling": 3.781}, "HSE06_valleys_above_conduction_edge_eV": {"Γ": [0.0], "U": [1.76, 1.76, 1.77], "K": [2.24], "M": [2.65, 2.6, 2.63]}, "r2SCAN_splitting_of_top_two_valence_bands_by_strain_and_the_cells_low_symmetry_eV": 0.099, "structure_before_relaxing": {"cell_A": [[6.364, 0.0, 0.0], [-3.182, 5.511, 0.0], [0.0, 0.0, 10.295]], "symbols": ["Al", "N", "In", "N", "Al", "N", "Al", "N", "In", "N", "Al", "N", "Ga", "N", "Al", "N", "Al", "N", "Al", "N", "In", "N", "Al", "N", "Al", "N", "Al", "N", "Ga", "N", "Al", "N"], "positions_A": [[0.0, 1.837, 1.287], [0.0, 1.837, 3.217], [1.591, 0.919, 3.861], [1.591, 0.919, 0.643], [0.0, 1.837, 6.435], [0.0, 1.837, 8.365], [1.591, 0.919, 9.008], [1.591, 0.919, 5.791], [-1.591, 4.593, 1.287], [-1.591, 4.593, 3.217], [0.0, 3.674, 3.861], [0.0, 3.674, 0.643], [-1.591, 4.593, 6.435], [-1.591, 4.593, 8.365], [0.0, 3.674, 9.008], [0.0, 3.674, 5.791], [3.182, 1.837, 1.287], [3.182, 1.837, 3.217], [4.773, 0.919, 3.861], [4.773, 0.919, 0.643], [3.182, 1.837, 6.435], [3.182, 1.837, 8.365], [4.773, 0.919, 9.008], [4.773, 0.919, 5.791], [1.591, 4.593, 1.287], [1.591, 4.593, 3.217], [3.182, 3.674, 3.861], [3.182, 3.674, 0.643], [1.591, 4.593, 6.435], [1.591, 4.593, 8.365], [3.182, 3.674, 9.008], [3.182, 3.674, 5.791]]}, "structure_after_relaxing": {"cell_A": [[6.364, 0.0, 0.0], [-3.182, 5.511, 0.0], [0.0, 0.0, 10.317]], "symbols": ["Al", "N", "In", "N", "Al", "N", "Al", "N", "In", "N", "Al", "N", "Ga", "N", "Al", "N", "Al", "N", "Al", "N", "In", "N", "Al", "N", "Al", "N", "Al", "N", "Ga", "N", "Al", "N"], "positions_A": [[-0.007, 1.861, 1.23], [-0.119, 1.933, 3.116], [1.577, 0.954, 3.88], [1.576, 1.062, 0.615], [-0.021, 1.824, 6.487], [-0.037, 1.832, 8.403], [1.563, 0.935, 9.035], [1.476, 0.882, 5.99], [-1.575, 4.575, 1.256], [-1.576, 4.452, 3.359], [0.009, 3.656, 3.874], [0.141, 3.606, 0.552], [-1.6, 4.559, 6.485], [-1.605, 4.578, 8.491], [0.017, 3.661, 8.994], [0.012, 3.614, 5.81], [3.182, 1.856, 1.22], [3.303, 1.916, 3.137], [4.791, 0.93, 3.766], [4.78, 0.903, 0.669], [3.242, 1.838, 6.502], [3.19, 1.833, 8.616], [4.78, 0.905, 9.082], [4.92, 0.887, 5.676], [1.582, 4.579, 1.27], [1.579, 4.587, 3.205], [3.175, 3.677, 3.826], [3.044, 3.624, 0.608], [1.602, 4.606, 6.423], [1.589, 4.607, 8.408], [3.148, 3.678, 9.058], [3.174, 3.769, 5.712]]}}, "second_layer": {"material": "Al0.1875Ga0.8125N", "cell": "one special quasirandom structure of 32 atoms", "unstrained_a_by_Vegards_law_A": 3.167, "mean_strain_in_plane_percent": 0.47, "strain_along_growth_axis_percent": -0.15, "mean_tensile_stress_in_plane_GPa": 2.3, "mean_bond_lengths_A": {"Al–N": 1.901, "Ga–N": 1.951}, "band_gap_eV": {"HSE06": 3.575, "HSE06 with spin–orbit coupling": 3.572}, "HSE06_valleys_above_conduction_edge_eV": {"Γ": [0.0], "U": [1.95, 1.97, 1.95], "K": [2.77], "M": [2.78, 2.81, 2.78]}, "r2SCAN_splitting_of_top_two_valence_bands_by_strain_and_the_cells_low_symmetry_eV": 0.005, "structure_before_relaxing": {"cell_A": [[6.364, 0.0, 0.0], [-3.182, 5.511, 0.0], [0.0, 0.0, 10.255]], "symbols": ["Al", "N", "Ga", "N", "Ga", "N", "Ga", "N", "Ga", "N", "Ga", "N", "Ga", "N", "Ga", "N", "Al", "N", "Ga", "N", "Ga", "N", "Ga", "N", "Ga", "N", "Al", "N", "Ga", "N", "Ga", "N"], "positions_A": [[0.0, 1.837, 1.282], [0.0, 1.837, 3.205], [1.591, 0.919, 3.846], [1.591, 0.919, 0.641], [0.0, 1.837, 6.409], [0.0, 1.837, 8.332], [1.591, 0.919, 8.973], [1.591, 0.919, 5.768], [-1.591, 4.593, 1.282], [-1.591, 4.593, 3.205], [0.0, 3.674, 3.846], [0.0, 3.674, 0.641], [-1.591, 4.593, 6.409], [-1.591, 4.593, 8.332], [0.0, 3.674, 8.973], [0.0, 3.674, 5.768], [3.182, 1.837, 1.282], [3.182, 1.837, 3.205], [4.773, 0.919, 3.846], [4.773, 0.919, 0.641], [3.182, 1.837, 6.409], [3.182, 1.837, 8.332], [4.773, 0.919, 8.973], [4.773, 0.919, 5.768], [1.591, 4.593, 1.282], [1.591, 4.593, 3.205], [3.182, 3.674, 3.846], [3.182, 3.674, 0.641], [1.591, 4.593, 6.409], [1.591, 4.593, 8.332], [3.182, 3.674, 8.973], [3.182, 3.674, 5.768]]}, "structure_after_relaxing": {"cell_A": [[6.364, 0.0, 0.0], [-3.182, 5.511, 0.0], [0.0, 0.0, 10.269]], "symbols": ["Al", "N", "Ga", "N", "Ga", "N", "Ga", "N", "Ga", "N", "Ga", "N", "Ga", "N", "Ga", "N", "Al", "N", "Ga", "N", "Ga", "N", "Ga", "N", "Ga", "N", "Al", "N", "Ga", "N", "Ga", "N"], "positions_A": [[-0.0, 1.835, 1.272], [-0.0, 1.837, 3.161], [1.592, 0.925, 3.822], [1.594, 0.958, 0.695], [0.0, 1.835, 6.41], [-0.0, 1.834, 8.36], [1.593, 0.921, 8.998], [1.591, 0.921, 5.773], [-1.593, 4.591, 1.283], [-1.626, 4.573, 3.236], [-0.0, 3.668, 3.833], [0.0, 3.636, 0.672], [-1.598, 4.591, 6.399], [-1.593, 4.596, 8.357], [-0.0, 3.674, 8.986], [0.0, 3.672, 5.783], [3.182, 1.838, 1.283], [3.182, 1.879, 3.182], [4.772, 0.925, 3.822], [4.77, 0.958, 0.695], [3.182, 1.842, 6.401], [3.182, 1.837, 8.351], [4.771, 0.921, 8.998], [4.773, 0.921, 5.773], [1.593, 4.591, 1.283], [1.626, 4.573, 3.236], [3.182, 3.668, 3.828], [3.182, 3.633, 0.667], [1.598, 4.591, 6.399], [1.593, 4.596, 8.357], [3.182, 3.672, 8.988], [3.182, 3.671, 5.726]]}}, "superlattice_before_relaxing": {"cell_A": [[6.364, 0.0, 0.0], [-3.182, 5.511, 0.0], [0.0, 0.0, 30.879]], "symbols": ["Al", "N", "In", "N", "Al", "N", "Al", "N", "In", "N", "Al", "N", "Ga", "N", "Al", "N", "Al", "N", "Al", "N", "In", "N", "Al", "N", "Al", "N", "Al", "N", "Ga", "N", "Al", "N", "Al", "N", "In", "N", "In", "N", "Al", "N", "Al", "N", "Al", "N", "Al", "N", "Al", "N", "Al", "N", "Ga", "N", "Ga", "N", "Ga", "N", "Ga", "N", "Ga", "N", "Ga", "N", "Ga", "N", "Al", "N", "Ga", "N", "Ga", "N", "Ga", "N", "Ga", "N", "Al", "N", "Ga", "N", "Ga", "N", "Al", "N", "Ga", "N", "Ga", "N", "Ga", "N", "Al", "N", "Ga", "N", "Ga", "N", "Al", "N"], "positions_A": [[-0.007, 1.861, 1.23], [-0.119, 1.933, 3.116], [1.577, 0.954, 3.88], [1.576, 1.062, 0.615], [-0.021, 1.824, 6.487], [-0.037, 1.832, 8.403], [1.563, 0.935, 9.035], [1.476, 0.882, 5.99], [-1.575, 4.575, 1.256], [-1.576, 4.452, 3.359], [0.009, 3.656, 3.874], [0.141, 3.606, 0.552], [-1.6, 4.559, 6.485], [-1.605, 4.578, 8.491], [0.017, 3.661, 8.994], [0.012, 3.614, 5.81], [3.182, 1.856, 1.22], [3.303, 1.916, 3.137], [4.791, 0.93, 3.766], [4.78, 0.903, 0.669], [3.242, 1.838, 6.502], [3.19, 1.833, 8.616], [4.78, 0.905, 9.082], [4.92, 0.887, 5.676], [1.582, 4.579, 1.27], [1.579, 4.587, 3.205], [3.175, 3.677, 3.826], [3.044, 3.624, 0.608], [1.602, 4.606, 6.423], [1.589, 4.607, 8.408], [3.148, 3.678, 9.058], [3.174, 3.769, 5.712], [-0.007, 1.861, 11.547], [-0.119, 1.933, 13.433], [1.577, 0.954, 14.197], [1.576, 1.062, 10.932], [-1.575, 4.575, 11.573], [-1.576, 4.452, 13.676], [0.009, 3.656, 14.191], [0.141, 3.606, 10.869], [3.182, 1.856, 11.537], [3.303, 1.916, 13.454], [4.791, 0.93, 14.083], [4.78, 0.903, 10.986], [1.582, 4.579, 11.587], [1.579, 4.587, 13.522], [3.175, 3.677, 14.143], [3.044, 3.624, 10.925], [-0.0, 1.835, 16.747], [-0.0, 1.837, 18.637], [1.592, 0.925, 19.297], [1.594, 0.958, 16.17], [0.0, 1.835, 21.886], [-0.0, 1.834, 23.836], [1.593, 0.921, 24.474], [1.591, 0.921, 21.249], [-1.593, 4.591, 16.759], [-1.626, 4.573, 18.712], [-0.0, 3.668, 19.309], [0.0, 3.636, 16.148], [-1.598, 4.591, 21.875], [-1.593, 4.596, 23.833], [-0.0, 3.674, 24.461], [-0.0, 3.672, 21.259], [3.182, 1.838, 16.759], [3.182, 1.879, 18.657], [4.772, 0.925, 19.297], [4.77, 0.958, 16.17], [3.182, 1.842, 21.876], [3.182, 1.837, 23.827], [4.771, 0.921, 24.474], [4.773, 0.921, 21.249], [1.593, 4.591, 16.759], [1.626, 4.573, 18.712], [3.182, 3.668, 19.304], [3.182, 3.633, 16.143], [1.598, 4.591, 21.875], [1.593, 4.596, 23.833], [3.182, 3.672, 24.464], [3.182, 3.671, 21.202], [-0.0, 1.835, 27.016], [-0.0, 1.837, 28.906], [1.592, 0.925, 29.566], [1.594, 0.958, 26.439], [-1.593, 4.591, 27.028], [-1.626, 4.573, 28.98], [-0.0, 3.668, 29.577], [0.0, 3.636, 26.417], [3.182, 1.838, 27.027], [3.182, 1.879, 28.926], [4.772, 0.925, 29.566], [4.77, 0.958, 26.439], [1.593, 4.591, 27.028], [1.626, 4.573, 28.98], [3.182, 3.668, 29.572], [3.182, 3.633, 26.412]]}, "superlattice_after_relaxing": {"cell_A": [[6.364, 0.0, 0.0], [-3.182, 5.511, 0.0], [0.0, 0.0, 30.879]], "symbols": ["Al", "N", "In", "N", "Al", "N", "Al", "N", "In", "N", "Al", "N", "Ga", "N", "Al", "N", "Al", "N", "Al", "N", "In", "N", "Al", "N", "Al", "N", "Al", "N", "Ga", "N", "Al", "N", "Al", "N", "In", "N", "In", "N", "Al", "N", "Al", "N", "Al", "N", "Al", "N", "Al", "N", "Al", "N", "Ga", "N", "Ga", "N", "Ga", "N", "Ga", "N", "Ga", "N", "Ga", "N", "Ga", "N", "Al", "N", "Ga", "N", "Ga", "N", "Ga", "N", "Ga", "N", "Al", "N", "Ga", "N", "Ga", "N", "Al", "N", "Ga", "N", "Ga", "N", "Ga", "N", "Al", "N", "Ga", "N", "Ga", "N", "Al", "N"], "positions_A": [[0.004, 1.863, 1.247], [-0.107, 1.93, 3.13], [1.59, 0.954, 3.89], [1.605, 1.077, 0.655], [-0.015, 1.828, 6.495], [-0.039, 1.836, 8.412], [1.558, 0.936, 9.047], [1.482, 0.886, 6.0], [-1.58, 4.578, 1.253], [-1.567, 4.455, 3.362], [0.021, 3.659, 3.873], [0.149, 3.608, 0.606], [-1.592, 4.562, 6.495], [-1.605, 4.579, 8.502], [0.013, 3.663, 9.013], [0.018, 3.617, 5.812], [3.203, 1.866, 1.253], [3.319, 1.923, 3.159], [4.805, 0.931, 3.781], [4.784, 0.918, 0.687], [3.248, 1.841, 6.516], [3.187, 1.835, 8.63], [4.778, 0.906, 9.089], [4.925, 0.889, 5.69], [1.605, 4.58, 1.261], [1.6, 4.59, 3.205], [3.189, 3.684, 3.844], [3.059, 3.606, 0.565], [1.606, 4.606, 6.433], [1.585, 4.607, 8.418], [3.145, 3.682, 9.068], [3.181, 3.772, 5.727], [-0.02, 1.858, 11.564], [-0.138, 1.922, 13.454], [1.583, 0.968, 14.198], [1.564, 1.062, 10.942], [-1.591, 4.577, 11.593], [-1.601, 4.456, 13.7], [-0.003, 3.657, 14.183], [0.131, 3.607, 10.893], [3.175, 1.856, 11.532], [3.297, 1.917, 13.433], [4.758, 0.94, 14.118], [4.774, 0.902, 10.989], [1.577, 4.584, 11.602], [1.575, 4.594, 13.545], [3.161, 3.653, 14.167], [3.033, 3.628, 10.931], [-0.029, 1.83, 16.751], [-0.026, 1.836, 18.635], [1.583, 0.917, 19.253], [1.583, 0.949, 16.316], [0.0, 1.831, 21.869], [0.003, 1.836, 23.825], [1.594, 0.921, 24.468], [1.586, 0.917, 21.22], [-1.605, 4.548, 16.732], [-1.634, 4.552, 18.692], [-0.007, 3.666, 19.294], [0.005, 3.61, 16.084], [-1.602, 4.591, 21.858], [-1.593, 4.598, 23.821], [-0.002, 3.675, 24.455], [-0.003, 3.67, 21.247], [3.191, 1.834, 16.76], [3.191, 1.878, 18.654], [4.764, 0.914, 19.297], [4.76, 0.955, 16.063], [3.173, 1.838, 21.859], [3.179, 1.839, 23.815], [4.772, 0.925, 24.456], [4.768, 0.914, 21.246], [1.585, 4.586, 16.711], [1.62, 4.569, 18.678], [3.174, 3.664, 19.292], [3.156, 3.606, 16.069], [1.593, 4.586, 21.869], [1.593, 4.594, 23.829], [3.186, 3.673, 24.456], [3.175, 3.67, 21.191], [0.002, 1.836, 27.006], [0.002, 1.835, 28.895], [1.603, 0.957, 29.574], [1.599, 0.96, 26.438], [-1.589, 4.598, 27.044], [-1.618, 4.582, 29.018], [0.035, 3.666, 29.553], [0.001, 3.641, 26.417], [3.191, 1.84, 27.017], [3.199, 1.879, 28.915], [4.781, 0.926, 29.583], [4.775, 0.965, 26.421], [1.6, 4.603, 27.009], [1.638, 4.59, 28.954], [3.168, 3.663, 29.563], [3.191, 3.637, 26.41]]}, "run_times": ["r²SCAN+rVV10 relaxation of a strained layer in VASP, 2 runs (32 atoms): 1,610 to 2,095 s each on 16 vCPUs (Intel Xeon).", "r²SCAN and HSE06 levels of a strained layer in VASP, 2 runs (32 atoms): 998 to 1,889 s each on 16 vCPUs (AMD EPYC).", "r²SCAN levels of a strained layer, without and with spin–orbit coupling, in VASP, 2 runs (32 atoms): 439 to 968 s each on 16 vCPUs (AMD EPYC, Intel Xeon).", "r²SCAN relaxation of the superlattice in VASP, 2 runs (96 atoms): 2,938 to 4,015 s each on 60 vCPUs (AMD EPYC)."]}